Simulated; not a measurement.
{"series": "HfO2 with 2 N on anion sites and 1 anion vacancy, in a cell of 32 formula units, as a (111) film", "what_changes": "the strain", "about": "These values are gathered from the members' own records, and the series may have further members that aren't given here. A pair of members is compared in the methods that have both. The methods disagree on it if two put it in opposite orders, each by more than any stated margin, and it's otherwise too close to tell if one is within that margin. Signs are counted likewise. A percentage is null where the mean size is within the margin. Agreement between methods doesn't show that they're right.", "quantities": [{"quantity": "the monoclinic (P2₁/c) phase's energy over that of the polar phase in the film's named orientation, in meV per formula unit"}, {"quantity": "the tetragonal (P4₂/nmc) phase's energy over that of the polar phase in the film's named orientation, in meV per formula unit"}, {"quantity": "the best-oriented polar phase's energy over that of the polar phase in the film's named orientation, in meV per formula unit"}, {"quantity": "the polar phase's gap, in eV", "methods_and_checks": ["DFT, from structures that the learned potential PET-MAD proposed. Each semilocal functional has its own relaxations, and any other method is a single point on those of r²SCAN+rVV10. A film is a bulk cell, strained from its own composition's stress-free polar phase. The gap counts a defect's level. The nearest checks against measurements follow. The HSE06 gap, against a film of Hf0.5Zr0.5O2: 6% too high on 1 value (mark 10%). This met our marks."], "agreement": {"margin": 0.03, "all methods": {"on_each_pair's_order": {"agree": 2, "disagree": 0, "too_close_to_tell": 1}}, "r²SCAN against r²SCAN+rVV10": {"on_each_pair's_order": {"agree": 2, "disagree": 0, "too_close_to_tell": 1}, "mean_difference": 0.0633, "mean_absolute_difference_as_percent_of_the_mean_size": 1.7}, "PBEsol against r²SCAN+rVV10": {"on_each_pair's_order": {"agree": 2, "disagree": 0, "too_close_to_tell": 1}, "mean_difference": -0.397, "mean_absolute_difference_as_percent_of_the_mean_size": 10.4}, "LDA against r²SCAN+rVV10": {"on_each_pair's_order": {"agree": 2, "disagree": 0, "too_close_to_tell": 1}, "mean_difference": -0.423, "mean_absolute_difference_as_percent_of_the_mean_size": 11.1}, "HSE06 against r²SCAN+rVV10": {"on_each_pair's_order": {"agree": 2, "disagree": 0, "too_close_to_tell": 1}, "mean_difference": 0.987, "mean_absolute_difference_as_percent_of_the_mean_size": 25.8}}}, {"quantity": "the barrier to uniform reversal by the tetragonal structure, in meV per formula unit"}, {"quantity": "the barrier to uniform reversal across the cation planes, in meV per formula unit"}, {"quantity": "the barrier on the lowest free path found, in meV per formula unit"}, {"quantity": "the polarisation that reverses by the tetragonal structure, in μC/cm²", "methods_and_checks": ["DFT, from structures that the learned potential PET-MAD proposed. Each semilocal functional has its own relaxations, and any other method is a single point on those of r²SCAN+rVV10. A film is a bulk cell, strained from its own composition's stress-free polar phase. The nearest checks against measurements follow, for r²SCAN+rVV10. The polarisation by the tetragonal route, against spontaneous ones inferred from Y-doped HfO2 films: 12% off on 3 values (mark 20%). This met our marks. That polarisation, against √3 times the remanent one of (111) HfO2 films with Ce, Y or Zr: 2.1 times as large on 5 values (mark 20%); the changes are 46% off; 2 of 2 go the right way. This missed our marks. A remanent value counts only the part of a film that is polar and switches."], "agreement": {"margin": 0.3, "all methods": {"on_each_pair's_order": {"agree": 3, "disagree": 0}}, "r²SCAN against r²SCAN+rVV10": {"on_each_pair's_order": {"agree": 3, "disagree": 0}, "mean_difference": -1.67, "mean_absolute_difference_as_percent_of_the_mean_size": 3.4}, "PBEsol against r²SCAN+rVV10": {"on_each_pair's_order": {"agree": 3, "disagree": 0}, "mean_difference": 0.567, "mean_absolute_difference_as_percent_of_the_mean_size": 1.2}, "LDA against r²SCAN+rVV10": {"on_each_pair's_order": {"agree": 3, "disagree": 0}, "mean_difference": 2.77, "mean_absolute_difference_as_percent_of_the_mean_size": 5.6}}}, {"quantity": "the polarisation that reverses across the cation planes, in μC/cm²", "methods_and_checks": ["DFT, from structures that the learned potential PET-MAD proposed. Each semilocal functional has its own relaxations, and any other method is a single point on those of r²SCAN+rVV10. A film is a bulk cell, strained from its own composition's stress-free polar phase. The nearest checks against measurements follow, for r²SCAN+rVV10. The polarisation by the tetragonal route, against spontaneous ones inferred from Y-doped HfO2 films: 12% off on 3 values (mark 20%). This met our marks. That polarisation, against √3 times the remanent one of (111) HfO2 films with Ce, Y or Zr: 2.1 times as large on 5 values (mark 20%); the changes are 46% off; 2 of 2 go the right way. This missed our marks. A remanent value counts only the part of a film that is polar and switches."], "agreement": {"margin": 0.3, "all methods": {"on_each_pair's_order": {"agree": 3, "disagree": 0}}, "r²SCAN against r²SCAN+rVV10": {"on_each_pair's_order": {"agree": 3, "disagree": 0}, "mean_difference": 1.1, "mean_absolute_difference_as_percent_of_the_mean_size": 1.6}, "PBEsol against r²SCAN+rVV10": {"on_each_pair's_order": {"agree": 3, "disagree": 0}, "mean_difference": -0.367, "mean_absolute_difference_as_percent_of_the_mean_size": 0.5}, "LDA against r²SCAN+rVV10": {"on_each_pair's_order": {"agree": 3, "disagree": 0}, "mean_difference": -0.6, "mean_absolute_difference_as_percent_of_the_mean_size": 0.9}}}]}